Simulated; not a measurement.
{"formula": "Cu2OF2", "space_group": "Ibam", "property": "magnetic ground state among collinear orders", "method": {"name": "r²SCAN", "program": "dft", "known_error": "On oxides and halides that come out as metals without a U in our tests, it told rightly whether a magnet has a net moment or is an antiferromagnet in 25 of 44, and gave moments to 32 of 38 that have no magnetic order. Its competing phases and elements may have used any of our builds. Put on one zero, their energies agreed within 0.13 meV per atom in nine of ten, but about one magnetic run in fifty ended in another state."}, "notes": ["The moments are spins alone, and a site's is that within a sphere whose radius is about 0.4 of its atom's shortest bond.", "Without a U, r²SCAN can turn an insulating oxide or halide with moments into a metal.", "r²SCAN can give a metal moments that are too large, or that the real one lacks, and can choose the wrong order."], "caution": "Some of these results are doubtful; see the notes after them.", "values": {"magnetic_order": "ferromagnetic", "kind_of_order_is_decided_in_this_method": true, "net_moment_μB_per_formula_unit": 2.0, "magnetisation_T": 0.42, "site_moments_μB": {"Cu": 0.66, "O": 0.48, "F": 0.06}, "spin_polarisation_at_fermi_level_percent": -100, "whole_band_gap_of_the_insulating_spin_eV": 2.66, "list_of_orders": [{"order": "parallel spins", "energy_meV_per_magnetic_atom": 0}, {"order": "spins opposed in none of the Cu–Cu pairs at 2.85 Å, none at 3.11 Å, all at 3.35 Å, half at 3.53 Å and half at 4.17 Å", "energy_meV_per_magnetic_atom": 10.6}, {"order": "spins opposed in none of the Cu–Cu pairs at 2.85 Å, none at 3.11 Å, none at 3.35 Å, all at 3.53 Å and all at 4.17 Å", "energy_meV_per_magnetic_atom": 23}, {"order": "spins opposed in none of the Cu–Cu pairs at 2.85 Å, half at 3.11 Å, none at 3.35 Å, none at 3.53 Å and none at 4.17 Å", "energy_meV_per_magnetic_atom": 29}, {"order": "spins opposed in all of the Cu–Cu pairs at 2.85 Å, none at 3.11 Å, all at 3.35 Å, none at 3.53 Å and all at 4.17 Å", "energy_meV_per_magnetic_atom": 38}]}, "structure": {"cell": {"a": 5.128, "b": 8.326, "c": 5.154}, "sites": [["Cu", "8j", 0.2205, 0.1042, 0], ["O", "4a", 0, 0, 0.25], ["F", "8j", 0.09, 0.338, 0]], "relaxed_in": "r²SCAN", "starting_structure": "a calculated one from the Open Quantum Materials Database"}, "ground_state": {"method": "r²SCAN", "program": "dft", "energy_above_hull_meV_per_atom": 213}, "notes_on_the_results": {"notes": ["By their coarse meshes of k-points, the list's energies can be several meV off.", "The polarisation is averaged over about 0.1 eV, and is negative since it favours the minority spin.", "The crystal lies 213 meV per atom above another structure of this formula, one from our own calculations in space group C2/c.", "This is the lowest state found from 17 collinear starts. The list's distances and energies, per Cu, are from rougher runs with fewer k-points, on the structure relaxed from parallel spins. With the two compared states relaxed and with the full k-points, the best other state (spins opposed in none of the pairs at 2.85 Å, all at 3.11 Å, none at 3.35 Å, all at 3.53 Å and all at 4.17 Å) lies 6.9 meV per Cu higher. The gap depends on the magnetic order: on the k-points of the final runs in r²SCAN, an order with opposed spins at +6.9 meV per Cu has a gap of about 0.5 eV, where the given order has none. The list leaves out further states, from +33 up.", "The best other state, which lay at +33 meV per Cu in the rougher runs, has relaxed into a structure that differs from the ground state's by a strain of up to 6.2% and shifts of up to 0.04 Å. A start with parallel spins that is relaxed from there reaches no clearly lower form.", "It is a half-metal, with its gap in the majority spin."]}}